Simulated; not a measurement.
{"formula": "Y2ScAuC", "space_group": "P4/mmm", "property": "electric field gradients and quadrupole couplings", "method": {"name": "r²SCAN", "program": "dft", "known_error": "These runs use the DFT code's usual PAW data, as the ground state did."}, "notes": ["The gradients are for atoms at rest. Vzz is the tensor's principal value of largest size. A coupling is the size of eQVzz/h, for the isotope's tabulated quadrupole moment Q (Stone, IAEA, INDC(NDS)-0833, 2021).", "Spin–orbit coupling is left out, which can move the gradients at and beside Au. In our tests it moved some heavy elements' by next to nothing, and Bi's in Bi₂Se₃ by over half.", "The gradients are those of the magnetic state, whose order, uneven filling of the orbitals or slight distortion can give a site a gradient or an asymmetry that the structure's symmetry forbids. Where it makes a site's atoms differ, the largest is given. An NQR line leaves out the hyperfine field of that order, which would split it."], "caution": "Some of these results are doubtful; see the notes after them.", "structure": {"cell": {"a": 4.905, "c": 4.379}, "sites": [["Y", "2e", 0, 0.5, 0.5], ["Sc", "1a", 0, 0, 0], ["Au", "1c", 0.5, 0.5, 0], ["C", "1b", 0, 0, 0.5]], "relaxed_in": "r²SCAN", "starting_structure": "a calculated one from the Alexandria database"}, "values": {"sites": {"Y": {"Vzz_1e21_V_per_m2": -21.2, "asymmetry": 0.09}, "Sc": {"Vzz_1e21_V_per_m2": -15.9, "asymmetry": 0.0, "isotope": "45Sc", "quadrupole_coupling_size_MHz": 84.5, "highest_NQR_line_MHz": 18.1}, "Au": {"Vzz_1e21_V_per_m2": 28.3, "asymmetry": 0.0, "Vzz_axis": "along c", "isotope": "197Au", "quadrupole_coupling_size_MHz": 375, "highest_NQR_line_MHz": 187}, "C": {"Vzz_1e21_V_per_m2": -0.93, "asymmetry": 0.0}}}, "ground_state": {"method": "r²SCAN", "program": "dft", "energy_above_hull_meV_per_atom": 79, "magnetic_order": "ferromagnetic", "kind_of_order_is_decided_in_this_method": false}, "notes_on_the_results": {"notes": ["By Löwdin's projections in the DFT code, Au's d orbitals hold 9.60 electrons, and dxy + dx²−y² − (dxz + dyz)/2 − dz² is 0.00, with z along the axis of Vzz. These counts move charge from anions to cations, so they compare only between sites with like neighbours, and to about 0.03 electron. A positive imbalance makes Vzz more positive, but uneven p orbitals, which aren't counted, often outweigh it.", "The gradient at Au is less sure than the known error says. Those of linear gold(I) were 11 to 38% too small, and those of square-planar gold(III) up to 1.9 mm/s off, most of all where the measured one is near zero.", "At Y, Sc and C, a coarser mesh of k-points may change the gradient by up to a quarter, or by 0.04 × 10²¹ V/m² where it is small.", "The remaining notes are on the crystal's structure and ground state.", "The magnetic order is undecided, since no order with opposed spins was tried. DFT often gives a metal weak moments that the real one lacks, so this one's may not be real.", "We don't give the band gap with spin–orbit coupling, which is in doubt."]}, "run_times": {"this_property": ["r²SCAN single point with electric field gradients (5 atoms, 3,744 k-points, spin-polarised): 66 s on 4 vCPUs (Intel Xeon).", "r²SCAN single point with electric field gradients on a coarser k-mesh as a check (5 atoms, 1,620 k-points, spin-polarised): 2.1 min on 4 vCPUs (Intel Xeon).", "r²SCAN single point (5 atoms, 784 k-points, spin-polarised): 26 s on 4 vCPUs (Intel Xeon).", "Together these used 15 vCPU-minutes."]}}